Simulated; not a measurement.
{"material": "amorphous Ta₀.₆Ti₀.₄O₂.₃ on monolayer MoTe₂", "family": "amorphous insulators on monolayer channels", "design": {"channel": "MoTe2", "host": "Ta", "guest": "Ti", "share": 0.4, "nitrogen": 0}, "what": "one cell of amorphous Ta₀.₆Ti₀.₄O₂.₃", "formula": "Ta18Ti12O69", "method": "Quenched from the melt with the learned potential PET-MAD, which also gave the vibrations, and relaxed with its cell in r²SCAN (our DFT code). The gap with vibrations is from one snapshot, so its difference from the gap at rest is noisy. A gap is at Γ. It passes over one filled level for every 20 anions, and up to as many empty ones that are spread over fewer than ten atoms. The optical permittivity is from r²SCAN in VASP.", "check_against_measurements": {"summary": "This method failed its check, against 20 barriers for holes by photoemission on MoS₂ and WS₂ of one or more layers. A change of insulator was 1.31 eV off (root mean square), where 0.5 was allowed and predicting no change gives 1.28. The values were 1.0 eV off, and the worst, one each of TiO₂ and ZnO, 2.5 eV. Three changes of channel on silica were 0.95 eV off, against 0.57. Six conduction edges by internal photoemission were from 0.4 eV too low to 1.4 eV too high. These figures are from before hydrogen was tethered to the anions in the melt. The channel's gap, which the barrier for electrons subtracts, is unchecked, as are the density, the permittivity and the bonds.", "properties": {}}, "caveats": ["By our own rule, a cell is partly crystallised if its cations' strongest Bragg peak is over half a perfect crystal's. Glassy ones have 0.15 to 0.4 of it, and some lie between.", "The hybrid's gaps of these glasses can miss those of real films by about 2 eV either way. Silica's is 9.9 eV against a measured 8.9 (Afanas'ev and Stesmans, 2000)."], "quench_ps": 14.1, "partly_crystallised": false, "density_g_cm3": 5.549, "optical_permittivity_zz": 4.115, "gap_ev": {"r2scan": 3.734, "hse06": 4.894, "dielectric_dependent_pbe0": 5.596, "dielectric_dependent_pbe0_with_vibrations": 5.306}, "cations": {"Ta": {"anions_around": 5.5, "median_bond_angstrom": 1.934}, "Ti": {"anions_around": 5.167, "median_bond_angstrom": 1.891}}, "largest_force_left_ev_angstrom": 0.044, "structure_from_learned_potential": {"lattice_angstrom": [[11.311, 0.0, 0.0], [0.0, 11.311, 0.0], [0.0, 0.0, 11.311]], "sites_fractional": [["O", 0.2455, 0.9203, 0.6556], ["Ta", 0.0123, 0.8957, 0.9193], ["Ta", 0.3107, 0.8495, 0.0346], ["O", 0.7871, 0.1884, 0.687], ["O", 0.4809, 0.877, 0.0798], ["O", 0.7085, 0.2055, 0.3331], ["O", 0.016, 0.3738, 0.2314], ["Ta", 0.7627, 0.2162, 0.5227], ["O", 0.607, 0.6504, 0.1519], ["O", 0.8164, 0.6221, 0.4423], ["Ti", 0.519, 0.7929, 0.4673], ["O", 0.1391, 0.3585, 0.9993], ["O", 0.6821, 0.3706, 0.1097], ["O", 0.336, 0.4183, 0.8225], ["O", 0.4866, 0.2317, 0.6455], ["Ta", 0.6872, 0.5268, 0.4768], ["O", 0.3194, 0.6235, 0.7626], ["O", 0.2577, 0.3149, 0.2385], ["Ti", 0.9204, 0.6531, 0.9264], ["O", 0.3535, 0.6713, 0.0106], ["O", 0.1472, 0.3239, 0.442], ["Ta", 0.3158, 0.3226, 0.3968], ["O", 0.3595, 0.0403, 0.2647], ["O", 0.8099, 0.0372, 0.2315], ["Ti", 0.4517, 0.0515, 0.1415], ["O", 0.9314, 0.2613, 0.8813], ["O", 0.3304, 0.168, 0.476], ["O", 0.3355, 0.02, 0.0336], ["Ti", 0.86, 0.9232, 0.14], ["O", 0.8358, 0.0616, 0.4602], ["Ta", 0.3936, 0.8646, 0.7227], ["O", 0.4562, 0.2271, 0.8836], ["O", 0.0529, 0.0629, 0.5577], ["O", 0.4624, 0.7582, 0.6197], ["O", 0.5571, 0.6064, 0.8514], ["O", 0.4214, 0.9414, 0.469], ["O", 0.0226, 0.1271, 0.3183], ["Ta", 0.4107, 0.5589, 0.9052], ["O", 0.6505, 0.8762, 0.4565], ["O", 0.3348, 0.4891, 0.4003], ["O", 0.6998, 0.5458, 0.6485], ["Ti", 0.8202, 0.1427, 0.8407], ["Ta", 0.0191, 0.4024, 0.8917], ["O", 0.5304, 0.2037, 0.1242], ["O", 0.013, 0.5403, 0.9957], ["Ti", 0.3702, 0.2704, 0.7469], ["Ta", 0.2176, 0.6098, 0.3827], ["O", 0.9741, 0.8695, 0.2472], ["Ti", 0.1529, 0.0466, 0.6826], ["O", 0.0538, 0.6597, 0.3618], ["O", 0.2448, 0.1709, 0.7301], ["Ta", 0.2402, 0.5013, 0.6797], ["O", 0.3022, 0.7419, 0.4145], ["O", 0.3199, 0.3793, 0.6032], ["Ti", 0.153, 0.4108, 0.1581], ["O", 0.9232, 0.8444, 0.4622], ["O", 0.7665, 0.5646, 0.9915], ["O", 0.2694, 0.8273, 0.1964], ["O", 0.3154, 0.8402, 0.8641], ["O", 0.8575, 0.6076, 0.2145], ["Ti", 0.0182, 0.2801, 0.3636], ["Ta", 0.9085, 0.7292, 0.3399], ["O", 0.1754, 0.5753, 0.5474], ["Ti", 0.6131, 0.3006, 0.2588], ["O", 0.7679, 0.713, 0.8287], ["Ta", 0.4622, 0.0952, 0.5459], ["O", 0.2, 0.5502, 0.219], ["Ti", 0.7072, 0.0093, 0.3597], ["Ta", 0.7144, 0.5349, 0.8111], ["O", 0.161, 0.9359, 0.3931], ["Ta", 0.5725, 0.2943, 0.9765], ["Ta", 0.5972, 0.8177, 0.1893], ["Ta", 0.0044, 0.9898, 0.4156], ["O", 0.4557, 0.0157, 0.6931], ["O", 0.6984, 0.1745, 0.9288], ["O", 0.5498, 0.8614, 0.8236], ["O", 0.4764, 0.4366, 0.0036], ["Ta", 0.6994, 0.856, 0.878], ["O", 0.4822, 0.7921, 0.303], ["O", 0.5878, 0.9915, 0.2407], ["Ti", 0.3045, 0.8992, 0.3369], ["O", 0.7031, 0.8788, 0.0438], ["O", 0.6753, 0.3575, 0.5215], ["O", 0.6776, 0.4578, 0.3101], ["O", 0.4794, 0.3023, 0.3461], ["Ta", 0.7258, 0.5361, 0.1506], ["O", 0.6193, 0.1018, 0.4922], ["O", 0.5641, 0.6269, 0.4556], ["O", 0.7974, 0.972, 0.8163], ["O", 0.9087, 0.7836, 0.0223], ["O", 0.0516, 0.0096, 0.8017], ["O", 0.1064, 0.4334, 0.7547], ["O", 0.1413, 0.8776, 0.0113], ["O", 0.8989, 0.2963, 0.4721], ["O", 0.8862, 0.5057, 0.8163], ["O", 0.7552, 0.8195, 0.2605], ["O", 0.0105, 0.7482, 0.8312], ["O", 0.9212, 0.0087, 0.0113], ["O", 0.6572, 0.3876, 0.8532]]}, "structure_after_r2scan": {"lattice_angstrom": [[11.554, -0.164, -0.223], [-0.164, 11.172, -0.168], [-0.223, -0.168, 11.451]], "sites_fractional": [["O", 0.2617, 0.9168, 0.6792], ["Ta", 0.0124, 0.9141, 0.9223], ["Ta", 0.307, 0.8414, 0.0332], ["O", 0.7761, 0.1866, 0.6729], ["O", 0.478, 0.8776, 0.0864], ["O", 0.7203, 0.2223, 0.3274], ["O", 0.0106, 0.3543, 0.2292], ["Ta", 0.7685, 0.2177, 0.5079], ["O", 0.6045, 0.6515, 0.1434], ["O", 0.812, 0.6195, 0.4496], ["Ti", 0.5157, 0.789, 0.4719], ["O", 0.1114, 0.37, 0.9999], ["O", 0.6821, 0.3692, 0.1064], ["O", 0.3268, 0.4133, 0.829], ["O", 0.4909, 0.2415, 0.6376], ["Ta", 0.6795, 0.5284, 0.4754], ["O", 0.3171, 0.6212, 0.7687], ["O", 0.259, 0.2982, 0.222], ["Ti", 0.911, 0.6682, 0.898], ["O", 0.3426, 0.6614, 0.0166], ["O", 0.1575, 0.3215, 0.4285], ["Ta", 0.3218, 0.3132, 0.3768], ["O", 0.3655, 0.0379, 0.2696], ["O", 0.8108, 0.0335, 0.2346], ["Ti", 0.4504, 0.048, 0.1464], ["O", 0.9117, 0.2749, 0.8746], ["O", 0.3397, 0.1697, 0.467], ["O", 0.3294, 0.0155, 0.0424], ["Ti", 0.8654, 0.9218, 0.1479], ["O", 0.8373, 0.0579, 0.4569], ["Ta", 0.4183, 0.8751, 0.7312], ["O", 0.4507, 0.2223, 0.8757], ["O", 0.0624, 0.0479, 0.5685], ["O", 0.4677, 0.7614, 0.6271], ["O", 0.548, 0.6096, 0.8567], ["O", 0.4189, 0.9384, 0.4709], ["O", 0.0232, 0.1172, 0.3289], ["Ta", 0.4058, 0.556, 0.9097], ["O", 0.6461, 0.8701, 0.4715], ["O", 0.3343, 0.4814, 0.3987], ["O", 0.6775, 0.5451, 0.6478], ["Ti", 0.8038, 0.1588, 0.827], ["Ta", 0.005, 0.4193, 0.8823], ["O", 0.5316, 0.1996, 0.117], ["O", 0.0133, 0.5701, 0.9681], ["Ti", 0.3758, 0.2748, 0.7369], ["Ta", 0.2139, 0.5964, 0.3883], ["O", 0.9677, 0.8546, 0.2578], ["Ti", 0.1641, 0.0377, 0.6941], ["O", 0.0493, 0.6452, 0.3724], ["O", 0.2545, 0.1699, 0.7172], ["Ta", 0.2358, 0.4969, 0.6857], ["O", 0.2985, 0.7341, 0.4088], ["O", 0.3221, 0.3837, 0.6113], ["Ti", 0.1432, 0.393, 0.1599], ["O", 0.9293, 0.8392, 0.4725], ["O", 0.7618, 0.5664, 0.9882], ["O", 0.2709, 0.8266, 0.1937], ["O", 0.3635, 0.8384, 0.876], ["O", 0.8501, 0.6124, 0.2164], ["Ti", 0.0201, 0.2741, 0.3669], ["Ta", 0.9109, 0.7176, 0.3508], ["O", 0.1792, 0.5681, 0.5499], ["Ti", 0.6174, 0.3046, 0.2541], ["O", 0.7536, 0.718, 0.8242], ["Ta", 0.4721, 0.1003, 0.5375], ["O", 0.1854, 0.5363, 0.2256], ["Ti", 0.7141, 0.9873, 0.362], ["Ta", 0.6953, 0.5387, 0.8089], ["O", 0.1637, 0.9308, 0.3919], ["Ta", 0.5663, 0.2901, 0.9726], ["Ta", 0.591, 0.8168, 0.1937], ["Ta", 0.0132, 0.9801, 0.4233], ["O", 0.4736, 0.0256, 0.6848], ["O", 0.686, 0.1755, 0.9182], ["O", 0.5797, 0.89, 0.8264], ["O", 0.4789, 0.435, 0.0028], ["Ta", 0.7194, 0.8673, 0.8953], ["O", 0.4814, 0.7905, 0.3048], ["O", 0.5904, 0.9927, 0.2501], ["Ti", 0.3053, 0.8961, 0.3375], ["O", 0.7014, 0.8854, 0.0587], ["O", 0.6839, 0.3596, 0.5117], ["O", 0.6702, 0.4668, 0.3039], ["O", 0.4818, 0.3009, 0.3339], ["Ta", 0.7206, 0.5388, 0.1413], ["O", 0.6221, 0.1039, 0.4782], ["O", 0.5558, 0.6238, 0.4541], ["O", 0.8278, 0.9869, 0.8467], ["O", 0.8875, 0.8013, 0.9984], ["O", 0.0704, 0.0272, 0.8188], ["O", 0.0969, 0.4339, 0.7534], ["O", 0.1467, 0.8535, 0.9859], ["O", 0.9108, 0.2952, 0.4782], ["O", 0.8682, 0.5131, 0.8066], ["O", 0.7441, 0.8244, 0.2804], ["O", 0.9916, 0.7731, 0.8145], ["O", 0.9628, 0.0068, 0.0529], ["O", 0.6424, 0.3888, 0.8505]]}, "run_times": ["r²SCAN and HSE06 on the channel in our DFT code, 2 runs (3 to 12 atoms): 17 to 235 s each on 16 vCPUs (AMD EPYC, Intel Xeon).", "melt, quench and vibrations of the glass with PET-MAD, 6 runs (99 atoms): 1,526 to 2,087 s each on 4 vCPUs (AMD EPYC).", "r²SCAN relaxation of the glass in our DFT code, 6 runs (99 atoms): 142 to 1,364 s each on 16 vCPUs (AMD EPYC, Intel Xeon).", "levels of the glass in our DFT code, once with HSE06 and twice with dielectric-dependent PBE0, 6 runs (99 atoms): 264 to 452 s each on 16 vCPUs (AMD EPYC, Intel Xeon).", "melt and quench of the film with PET-MAD, 16 runs (144 atoms): 1,067 to 2,737 s each on 4 vCPUs (AMD EPYC, Intel Xeon).", "relaxation of the sheet on the film with PET-MAD and D3, 16 runs (180 atoms): 475 to 878 s each on 4 vCPUs (AMD EPYC).", "r²SCAN+rVV10 relaxation of the stack in our DFT code, 16 runs (180 atoms): 129 to 225 s each on 16 vCPUs (AMD EPYC, Intel Xeon)."]}